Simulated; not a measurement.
{"formula": "C12H12N2O2", "space_group": "C2/c", "property": "effective masses", "method": {"name": "r²SCAN+rVV10 without spin–orbit coupling or phonons, as the bare bands' conductivity masses, averaged over each edge's carriers at 300 K", "program": "The DFT code and BoltzTraP2 26.3.1"}, "notes": ["A carrier's mass is the harmonic mean over directions.", "The distance to the next band is the least at one k-point, among the states within 0.1 eV of the edge.", "Values are capped at 50 mₑ. A heavier mass is only rough, and the interpolation's noise can make it far too light.", "Coordinates of k are in the reciprocal axes of the conventional cell.", "The remaining notes are on the crystal's structure and ground state.", "In a crystal of molecules, the gap in r²SCAN+rVV10 was typically 35 to 45% narrower than by G₀W₀ in our tests."], "values": {"electron_mass_mₑ": 12, "electron_masses_by_direction_mₑ": {"normal to the ab plane": 5.9, "along a": 20, "along b": 31}, "electron_density_of_states_mass_mₑ": 11, "effective_density_of_conduction_states_at_300_K_per_cm3": 9e+20, "conduction_bottom_at": "zone-boundary point k = (1, 0, 0)", "distance_to_the_next_conduction_band_eV": 0.0, "hole_mass_mₑ": 8.7, "hole_masses_by_direction_mₑ": {"along a": 5.0, "along b": 7.5, "normal to the ab plane": "over 50"}, "hole_density_of_states_mass_mₑ": 12, "effective_density_of_valence_states_at_300_K_per_cm3": 1e+21, "valence_top_at": "zone-boundary point k = (0.5, 0.5, 0)", "distance_to_the_next_valence_band_eV": 0.0}, "structure": {"cell": {"a": 10.766, "b": 8.996, "c": 10.351, "beta": 105.93}, "sites": [["C", "8f", 0.033, 0.159, 0.3222], ["C", "8f", 0.0731, 0.2844, 0.5298], ["C", "8f", 0.1143, 0.0454, 0.3844], ["C", "8f", 0.1572, 0.1742, 0.5916], ["C", "8f", 0.1786, 0.0492, 0.5209], ["C", "8f", 0.2303, 0.4288, 0.9131], ["H", "8f", 0.0538, 0.3851, 0.5788], ["H", "8f", 0.1306, 0.0454, 0.8222], ["H", "8f", 0.1534, 0.4738, 0.8305], ["H", "8f", 0.2112, 0.1885, 0.6958], ["H", "8f", 0.1879, 0.3763, 0.986], ["H", "8f", 0.219, 0.1572, 0.1276], ["O", "8f", 0.0765, 0.3749, 0.1568], ["N", "8f", 0.0084, 0.2756, 0.3972]], "relaxed_in": "r²SCAN+rVV10", "starting_structure": "a measured one from the Crystallography Open Database"}, "ground_state": {"method": "r²SCAN+rVV10", "program": "dft", "energy_above_hull_meV_per_atom": 303, "magnetic_order": "none"}, "notes_on_the_results": {"notes": ["Holes, whose edge lies at the zone-boundary point k = (0.5, 0.5, 0): 5.05 mₑ along a, 7.55 along b and 73 normal to the ab plane, with a harmonic mean of 8.72. Their density-of-states mass, with all bands and valleys, is 11.9 mₑ. At the edge's own wavevector, the next band lies 0.25 eV lower. Among the states within 0.1 eV of the edge, that vertical distance falls to zero.", "The remaining notes are on the crystal's structure and ground state.", "Its volume ends 6% smaller than in the measured structure from which it began. The calculation leaves out thermal and zero-point expansion."], "on_the_method": {"known_error": "We have no test on crystals of molecules or on bands as narrow as its electrons' and holes', whose masses depend strongly on the functional, and whose real carriers often hop as small polarons."}}, "run_times": {"this_property": ["r²SCAN+rVV10 single point with band energies, 5 runs (56 atoms, 24 k-points): from 15 s (bands at 42 k-points) to 91 s (bands at 277 k-points) on 16 vCPUs (Intel Xeon), summing to 3.8 min.", "BoltzTraP2, band interpolation and Boltzmann transport (56 atoms, 7 bands, 443 irreducible k-points): 5 s on 4 vCPUs (Intel Xeon).", "Together these used 62 vCPU-minutes."]}}